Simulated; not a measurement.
{"formula": "Li2HfZrRh2Ge2", "space_group": "P-4m2", "property": "refractive index and optical absorption", "method": {"name": "r²SCAN by independent particles, moved to HSE06's gap, without excitons, local fields, phonons or spin–orbit coupling", "program": "dft", "known_error": "In our tests on 54 crystals with direct gaps over 1.2 eV, it missed the refractive index measured below the gap by 3% on average, while Abbe numbers were about a quarter too high, and absorption near the edge was often only half the measured."}, "notes": ["The onsets share the error of HSE06's gap. In our tests on 13 compounds of Ru, Rh or Os without moments, to which it gave under 2.3 eV, HSE06's gap was always wider than the measured one, by 0.35 eV on average.", "Coordinates of k are in the reciprocal axes of the conventional cell.", "The remaining notes are on the crystal's structure and ground state.", "In an intermetallic compound, boride, carbide or silicide of a transition metal, the gap in r²SCAN can be too wide as well as too narrow."], "values": {"refractive_index_at_long_wavelengths": 3.92, "electronic_permittivity": 15.4, "refractive_index_at_589_nm": 4.75, "birefringence_at_long_wavelengths": 0.002, "birefringence_at_589_nm": 0.001, "abbe_number": null, "onset_of_direct_absorption_at_1_per_μm_eV": 2.46, "onset_above_band_gap_eV": 0.47, "onset_of_direct_absorption_at_10_per_μm_eV": 2.55, "direct_absorption_at_589_nm_per_μm": 0, "efficiency_of_an_ideal_solar_cell_0.5_μm_thick_by_direct_absorption_percent": 11.7}, "structure": {"cell": {"a": 4.388, "c": 6.208}, "sites": [["Li", "2g", 0, 0.5, 0.249], ["Hf", "1a", 0, 0, 0], ["Zr", "1c", 0.5, 0.5, 0.5], ["Rh", "2g", 0, 0.5, 0.7522], ["Ge", "1b", 0.5, 0.5, 0], ["Ge", "1d", 0, 0, 0.5]], "relaxed_in": "r²SCAN", "starting_structure": "a calculated one from the Open Quantum Materials Database"}, "ground_state": {"method": "r²SCAN", "program": "dft", "energy_above_hull_meV_per_atom": 0, "magnetic_order": "none"}, "notes_on_the_results": {"notes": ["Every transition is moved up by 0.34 eV, which makes the least direct gap 2.27 eV, as in HSE06. The band gap in HSE06 is 1.99 eV, and without phonons nothing is absorbed between the two.", "The transition across r²SCAN's least direct gap, at a point near k = (0.19, 0, 0), is weak: its Kane energy 2|p|²/m is 0.03 eV, as a mean over polarisations (0.05 across c and 0.00 along c). The first transition at that point whose mean Kane energy is 1 eV or more lies 0.44 eV higher.", "The polarisations' onsets lie close together: their spread, from where one reaches 1 per μm to where all do, is 0.07 eV.", "Up to 9 eV, the mean ε₂, smoothed by 0.1 eV, has 5 peaks, of which the lowest in energy and the most prominent are 30 at 3.0 eV, 30 at 3.5 eV, 21 at 4.9 eV and 12 at 6.6 eV.", "The mean index rises by 1.8982 from 656 to 486 nm, for an Abbe number of 2.0, which doesn't count, since the crystal absorbs at or near those wavelengths.", "Sunlight (AM1.5G) offers 14.8 mA/cm² above the band gap of 1.99 eV, of which a film 500 nm thick on a mirror, with no reflection at its front, absorbs 7.6 by direct transitions. With only the radiative loss of a perfect absorber with that gap, a film's efficiency would be 11.7%."]}, "run_times": {"this_property": ["HSE06 single point with band energies (8 atoms, 72 k-points, bands at 8 k-points): 29 s on 16 vCPUs (Intel Xeon).", "r²SCAN single point with independent-particle optics (8 atoms, 150 k-points, 75-point k-mesh for the optics, 99 bands, k·p interpolation between the k-points): 70 s on 4 vCPUs (Intel Xeon).", "r²SCAN single point with independent-particle optics (8 atoms, 150 k-points, 1 k-point for the optics, 33 empty bands): 25 s on 4 vCPUs (Intel Xeon).", "Together these used 14 vCPU-minutes."]}}